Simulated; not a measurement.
{"formula": "B4C", "space_group": "R-3m", "property": "Seebeck coefficient against doping and temperature", "of": {"carriers": "holes"}, "method": {"name": "Boltzmann equation at a constant relaxation time, on HSE06's bands with spin–orbit coupling, as our own script fitted them to its levels and r²SCAN's", "program": "The DFT code and BoltzTraP2 26.3.1"}, "notes": ["BoltzTraP2 interpolated the bands from 472 k-points that symmetry leaves distinct, and misses further points near the edges by about 1 meV.", "Each mass is that of one parabolic band with as many holes and the same conductivity or Seebeck coefficient.", "The values without an axis are for grains of all orientations side by side.", "While one sign of carrier conducts, the coefficient depends on how the relaxation time changes with energy, and not on its length. The second set of values has scattering in proportion to the density of states, which in doped crystals missed measurements by more, nearly always falling short, and sometimes had the wrong sign.", "Doping only moves the Fermi level in the static crystal's bands, which is crude at 10²¹ per cm³. Phonon drag and polarons are left out, and whether the crystal can be so doped or so heated isn't calculated.", "The remaining notes are on the crystal's structure and ground state.", "A real form can lie above another if it is made at high pressure or temperature. DFT can also misrank two forms, as r²SCAN puts rutile above anatase, and hcp Co above bcc.", "The gap in r²SCAN is typically 20 to 30% too narrow, by our tests."], "caution": "Some of these results are doubtful; see the notes after them.", "structure": {"cell": {"a": 5.632, "c": 12.076}, "sites": [["B", "18h", 0.1079, 0.8921, 0.3861], ["B", "18h", 0.166, 0.834, 0.1404], ["C", "3a", 0, 0, 0], ["C", "6c", 0, 0, 0.1098]], "relaxed_in": "r²SCAN", "starting_structure": "a calculated one from the Alexandria database"}, "values": {"net_doping_per_cm3": [1e+18, 1e+19, 1e+20, 1e+21], "seebeck_coefficient_microvolt_per_K": {"300 K": [658, 460, 264, 84], "600 K": [725, 527, 329, 136], "900 K": [764, 566, 368, 173]}, "seebeck_coefficient_with_scattering_by_density_of_states_microvolt_per_K": {"300 K": [627, 430, 238, 80], "600 K": [708, 509, 312, 124], "900 K": [743, 544, 346, 150]}, "seebeck_coefficient_by_axis_microvolt_per_K": {"a": {"300 K": [658, 460, 263, 84], "600 K": [726, 528, 330, 138], "900 K": [767, 569, 371, 177]}, "c": {"300 K": [659, 461, 264, 83], "600 K": [724, 526, 328, 135], "900 K": [762, 563, 365, 170]}}, "conductivity_over_relaxation_time_1e18_per_ohm_m_s": {"300 K": [0.039, 0.39, 3.9, 36], "600 K": [0.036, 0.36, 3.6, 34], "900 K": [0.034, 0.34, 3.3, 32]}, "conductivity_over_relaxation_time_by_axis_1e18_per_ohm_m_s": {"a": {"300 K": [0.024, 0.24, 2.4, 21], "600 K": [0.022, 0.22, 2.2, 20], "900 K": [0.02, 0.2, 2.0, 19]}, "c": {"300 K": [0.071, 0.71, 7.0, 64], "600 K": [0.065, 0.65, 6.5, 61], "900 K": [0.06, 0.6, 6.0, 56]}}, "fermi_level_below_the_valence_band_top_eV": {"300 K": [-0.14, -0.08, -0.01, 0.09], "600 K": [-0.32, -0.2, -0.08, 0.07], "900 K": [-0.53, -0.35, -0.17, 0.05]}, "conductivity_mass_in_electron_masses": {"300 K": [0.71, 0.72, 0.72, 0.79], "600 K": [0.78, 0.78, 0.78, 0.83], "900 K": [0.84, 0.84, 0.84, 0.89]}, "seebeck_mass_in_electron_masses": {"300 K": [3.6, 3.6, 3.5, 2.9], "600 K": [3.0, 3.0, 3.0, 2.7], "900 K": [2.7, 2.7, 2.7, 2.5]}, "highest_power_factor_over_relaxation_time_1e10_W_per_m_K2_s": {"300 K": 35, "600 K": 66, "900 K": 95}, "doping_at_that_power_factor_per_cm3": {"300 K": 3e+20, "600 K": 7e+20, "900 K": 1e+21}, "seebeck_coefficient_at_that_power_factor_microvolt_per_K": {"300 K": 163, "600 K": 170, "900 K": 173}, "gap_of_these_bands_eV": 2.52}, "ground_state": {"method": "r²SCAN", "program": "dft", "energy_above_hull_meV_per_atom": 78, "magnetic_order": "none"}, "notes_on_the_results": {"notes": ["The bands are r²SCAN's, corrected by a fit to HSE06's own levels at 58 k-points. Near the edges the fit misses a point that is left out of it by about 2 meV, on average.", "The bands have a gap of 2.52 eV, against a gap of 1.79 eV in r²SCAN with spin–orbit coupling.", "Within 0.3 eV of their top, the valence bands have maxima at a point near k = (0.32, 0, 0.29) (6 valleys) and at the zone-boundary point k = (0, 0, 1.5) (one valley, 0.20 eV lower). Here k is in the reciprocal axes of the conventional cell. Valleys with a barrier of under 15 meV between them count as one.", "The highest power factor is sought among the dopings of 10¹⁷ to 10²¹ per cm³ that give the coefficient the carriers' own sign, and leave the Fermi level within 0.5 eV of the gap. At 900 K it is still rising at one of those limits.", "The remaining notes are on the crystal's structure and ground state.", "The crystal lies 78 meV per atom above another structure of this formula, one from the Materials Project in space group Cm."], "on_the_method": {"known_error": "In our only tests with gaps over 1 eV in r²SCAN, on three oxides and TiCoSb, whose gaps reach 2.2 eV, it fell short of all 14 measured coefficients, typically by a third."}}, "run_times": {"this_property": ["r²SCAN+SOC single point with band energies, 6 runs (15 atoms, 80 k-points): from 7 s (bands at 10 k-points) to 19 s (bands at 261 k-points) on 16 vCPUs, summing to 65 s.", "Gaussian-process model of a hybrid's correction to the bands, 3 runs: 2 to 3 s each on 4 vCPUs (AMD EPYC), summing to 7 s.", "HSE06+SOC single point with band energies, 2 runs (15 atoms, 50 k-points, light settings): 43 s (bands at 20 k-points) and 52 s (bands at 28 k-points) on 16 vCPUs (AMD EPYC).", "BoltzTraP2, band interpolation and Boltzmann transport (15 atoms, 6 bands, 472 irreducible k-points): 6 s on 4 vCPUs (AMD EPYC).", "BoltzTraP2, band interpolation and search for valleys (15 atoms, 6 bands, 472 irreducible k-points): 5 s on 4 vCPUs (AMD EPYC).", "Together these used 44 vCPU-minutes."]}}